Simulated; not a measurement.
{"formula": "SrCaSn2O6", "space_group": "Pmn2_1", "property": "lattice thermal conductivity", "of": {"temperature_K": 600}, "method": {"name": "the phonons' Boltzmann equation with three-phonon, four-phonon and isotope scattering, and wave-like tunnelling between branches, on forces from r²SCAN", "program": "The DFT code, phono3py 4.13 and FourPhonon 1.3, with our own scripts for the force constants", "known_error": "In our test of r²SCAN near 300 K on 7 crystals with such strongly damped phonons, it was typically a factor of 1.4 from the measured value, and mostly too low."}, "notes": ["Sr and Ca are ordered here on sites with like surroundings, over which a real sample may mix them at random. The conductivity is the ordered model's. Scattering by disorder is left out, so the disordered alloy's may be several times lower, above all where it mixes unlike masses.", "The conductivity is a mean over directions, for the perfect lattice as it is at 0 K, whether or not that survives to this temperature.", "The force constants were fitted to the forces in 70 randomly displaced supercells, with Born charges found by perturbation theory with r²SCAN.", "The strongest bonds set the cubic forces' share, which says little of a loosely held atom.", "The carriers' medians are weighted by the heat that each mode carries, and that of the free path needn't be the product of the other two. These medians follow whichever modes still carry the heat, so more scattering can raise them.", "Branches are counted from the lowest at each wavevector.", "The phonons' mesh has 315 wavevectors, and a listed mode's share of the heat is that of all its equivalent wavevectors together. The modes nearest Γ also stand for the longer waves that the mesh misses, so their shares, and those of the lowest frequencies, depend on the mesh. The four-phonon rates are sampled at random, so the lifetime and share of a mode that is scattered mostly that way can be far off.", "Tunnelling between branches is in the conductivity, and is left out of the shares of the heat and of the medians.", "An element's sites are numbered in the order in which the structure lists them.", "Wavevectors q are in the reciprocal axes of the conventional cell.", "The values leave out spin–orbit coupling.", "The remaining notes are on the crystal's structure and ground state.", "The gap in r²SCAN is typically 20 to 30% too narrow, by our tests."], "caution": "Some of these results are doubtful; see the notes after them.", "values": {"conductivity_W_per_m_K": 2.6, "conductivity_by_axis_W_per_m_K": {"a": 2.6, "b": 2.6, "c": 2.7}, "isotopically_pure_conductivity_W_per_m_K": 2.6, "conductivity_in_100_nm_grains_W_per_m_K": 2.2, "frequency_below_which_heat_is_carried_in_100_nm_grains_cm-1": {"50%": 71, "90%": 458}, "percent_of_heat_by_the_lowest_three_branches_in_100_nm_grains": 65, "lattice_thermal_diffusivity_mm2_per_s": 0.87, "isochoric_heat_capacity_MJ_per_m3_K": 3.03, "heat_carriers": {"median_free_path_nm": 16, "median_speed_km_per_s": 3.4, "median_lifetime_ps": 4.3, "percent_of_heat_capacity_that_carries_half_the_heat": 0.41}, "frequency_below_which_heat_is_carried_cm-1": {"50%": 68, "90%": 383}, "percent_of_heat_by_frequency_cm-1": {"0 to 100": 73, "100 to 200": 10, "200 to 300": 5, "300 to 400": 4, "400 to 500": 2, "500 to 600": 6, "over 600": 2}, "percent_of_heat_by_branch": {"1": 25, "2": 21, "3": 26, "4": 1, "5": 2, "6": 1, "7 to 60": 24}, "modes_that_carry_the_most_heat": [{"branch": 3, "at": "q = (0, 0, 1/9)", "equivalent_wavevectors": 2, "frequency_cm-1": 44, "speed_km_per_s": 6.5, "lifetime_ps": 18, "percent_of_heat": 5.9}, {"branch": 3, "at": "q = (0, 1/7, 0)", "equivalent_wavevectors": 2, "frequency_cm-1": 56, "speed_km_per_s": 6.4, "lifetime_ps": 8.7, "percent_of_heat": 3.9}, {"branch": 3, "at": "q = (1/5, 1/7, 0)", "equivalent_wavevectors": 4, "frequency_cm-1": 79, "speed_km_per_s": 6.2, "lifetime_ps": 5.1, "percent_of_heat": 3.5}, {"branch": 3, "at": "q = (0, 1/7, 1/9)", "equivalent_wavevectors": 4, "frequency_cm-1": 71, "speed_km_per_s": 6.3, "lifetime_ps": 5.1, "percent_of_heat": 3.5}, {"branch": 1, "at": "q = (1/5, 0, 0)", "equivalent_wavevectors": 2, "frequency_cm-1": 31, "speed_km_per_s": 3.6, "lifetime_ps": 20, "percent_of_heat": 3.0}, {"branch": 3, "at": "q = (1/5, 0, 1/9)", "equivalent_wavevectors": 4, "frequency_cm-1": 70, "speed_km_per_s": 6.2, "lifetime_ps": 4.3, "percent_of_heat": 2.9}, {"branch": 1, "at": "q = (0, 0, 1/9)", "equivalent_wavevectors": 2, "frequency_cm-1": 24, "speed_km_per_s": 3.6, "lifetime_ps": 28, "percent_of_heat": 2.9}, {"branch": 3, "at": "q = (1/5, 0, 0)", "equivalent_wavevectors": 2, "frequency_cm-1": 56, "speed_km_per_s": 6.5, "lifetime_ps": 5.8, "percent_of_heat": 2.7}], "heat_capacity_weighted_anharmonic_linewidth_percent_of_frequency": 5.9, "cubic_forces_at_classical_thermal_displacements_percent_of_harmonic": 21, "four_phonon_percent_of_heat_carrying_phonons_scattering": 18, "tunnelling_percent_of_conductivity": 29}, "structure": {"cell": {"a": 7.989, "b": 5.718, "c": 5.622}, "sites": [["Sr", "2a", 0, 0.218, 0], ["Ca", "2a", 0, 0.698, 0.4785], ["Sn", "4b", 0.2493, 0.7526, 0.9925], ["O", "2a", 0, 0.2821, 0.5675], ["O", "2a", 0, 0.7719, 0.8938], ["O", "4b", 0.2009, 0.9524, 0.2926], ["O", "4b", 0.2068, 0.4676, 0.2087]], "relaxed_in": "r²SCAN", "starting_structure": "a calculated one from the Open Quantum Materials Database"}, "ground_state": {"method": "r²SCAN", "program": "dft", "energy_above_hull_meV_per_atom": 10, "magnetic_order": "none"}, "notes_on_the_results": {"notes": ["The conductivity would be 19% higher without four-phonon scattering, and unchanged in the relaxation-time approximation.", "Our own correction for the longest sound waves, which phono3py's mesh samples poorly, gives 13% of the conductivity.", "The grains' walls are taken to scatter every phonon. The conductivity in grains includes 0.75 W/(m K) of tunnelling, which was calculated again with the walls' scattering added to the modes' widths.", "Tunnelling isn't calculated again for the mean values without four-phonon scattering and with one isotope of each element, but is held at 0.75 W/(m K).", "By the fitted force constants, the lowest optical mode at Γ is 98 cm⁻¹, with 35% of its kinetic energy on Sn, 27% on O (23% on O4), 27% on Sr and 12% on Ca; and the lowest mode of the waves that double the cell, at q = (1/2, 0, 0), is 70 cm⁻¹, with 49% of its kinetic energy on Sn, 22% on Sr and 22% on O (13% on O4). A mode can be low because its atoms are heavy, so these shares needn't show which atom is held most loosely.", "At 600 K its phonons are strongly damped. Heat then also shifts their frequencies, which is left out, and can change the value by a third or more.", "A separate calculation of its harmonic spectrum, by frozen waves, found no imaginary mode at its own wavevectors."]}, "run_times": {"this_property": ["Drawing of randomly displaced supercells: 2 s on 4 vCPUs (AMD EPYC).", "r²SCAN single point, 74 runs: from 8 s (60 atoms, 6 k-points) to 26 s (100 atoms, 9 k-points) on 16 vCPUs, summing to 17 min.", "r²SCAN DFPT permittivity and Born charges with their ground state (20 atoms, 72 k-points, further k-points of its own for the field's response): 70 s on 16 vCPUs (Intel Xeon).", "phono3py and FourPhonon, phonon Boltzmann transport with three-phonon scattering and randomly sampled four-phonon processes, after a fit of force constants to given forces (20 atoms, 315 three-phonon q-points): 5.0 min on 16 vCPUs (AMD EPYC).", "Together these used 6.3 vCPU-hours."]}}